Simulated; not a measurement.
{"series": "P in place of the Ge on the dangling bonds in a stack of SiO₂ on relaxed Si₀.₂₅Ge₀.₇₅(001)", "what_changes": "the site", "about": "These values are gathered from the members' own records, and the series may have further members that aren't given here. A pair of members is compared in the methods that have both. The methods disagree on it if two put it in opposite orders, each by more than any stated margin, and it's otherwise too close to tell if one is within that margin. Signs are counted likewise. A percentage is null where the mean size is within the margin. Agreement between methods doesn't show that they're right.", "quantities": [{"quantity": "the energy that passivation takes up, in eV, with atoms exchanged with their elements and the Fermi level at mid-gap in Si₀.₂₅Ge₀.₇₅", "methods_and_checks": ["Plane-wave PAW DFT, with waves that fade out about a cutoff of 510 eV and end at 561, the one k-point (¼, ¼, ¼) and 0.01 eV of Gaussian smearing. The meta-GGA r²SCAN and the screened hybrid HSE06 each relaxed all the atoms, at a fixed lattice. The learned potential PET-MAD proposed the forms. Each defect is in its lowest held charge, and a group such as OH is whole unless a note says otherwise. A layer's band edges are calculated apart, in the same functional on a k-mesh, and lined up by the potential at its inner atoms. They are the bulk material's, and lack a thin layer's confinement, though a monolayer's are those of the lone sheet. A crystal's have r²SCAN's shift from spin–orbit coupling, which nothing else has, and a glass's lie in the tails of its bands. Against 10 measured activation energies of H₂'s reaction with dangling bonds and of the H's loss, with zero-point terms, HSE06 was 0.35 eV off on average (16% of their size). That missed our marks, but beat predicting no change between like cases. The others' mean misses were: HISS 0.36 eV (17%), r²SCAN 0.39 eV (18%). At the Si and Ge of a channel, its barriers counted from H₂ in the gas were on average 0.33 eV too low (21%), and its energies to free an H atom 0.48 eV too high (18%). Some of the measured barriers count from H₂ dissolved in the oxide, which could move that first error by 0.1 eV (6%) either way. Those are all in Si, SiGe, SiC or SiO₂, and no other material's, passivant's or step's energy was checked. r²SCAN's anharmonic X–H stretches were on average 2.6% from 12 measured ones, some of them on free surfaces. That failed our check, as it did no better between like cases than predicting no change. Against 10 measured levels of dangling bonds at Si and SiC under SiO₂, HSE06 was 0.58 eV off on average (28% of the gap). That failed our check, as it did no better between like cases than predicting no change. On Si its +1/0 levels were on average 0.31 eV too low (28%), and its 0/−1 levels 0.13 eV too high (12%). On SiC those of a C adatom over a second-layer C, which may not be the measured centre, were 2.01 eV too high (62%). Against 46 measured levels of main-group defects in bulk crystals, placed in the middle of such stacks' channels, HSE06 gave a value for 43, and was 0.13 eV off on average (7% of the gap). That missed our marks, but beat predicting no change between like cases. Against 24 measured levels of transition metals placed likewise, HSE06 was 0.18 eV off on average (13% of the gap). That passed our check. Against 9 measured levels in insulators, which are less surely assigned, HSE06 gave a value for 7, and was 0.54 eV off on average (8% of the insulator's calculated gap), mostly too low. That missed our marks, but beat predicting no change between like cases. Against 36 measured valence offsets at insulators, HSE06 was 0.73 eV off on average (36% of their size), mostly too low. That missed our marks, but beat predicting no change between like cases. HSE06's isotropic hyperfine couplings were a median of 22% from 9 measured ones. That missed our marks, but beat predicting no change between like cases. For SiO₂ on relaxed Si₀.₂₅Ge₀.₇₅(001), the HSE06 barrier for electrons from Si₀.₂₅Ge₀.₇₅ into amorphous SiO₂, as a mean over its interfaces, is 0.81 eV (26%) under one laboratory's measurement. On SiO₂ on relaxed Si₀.₂₅Ge₀.₇₅(001): The alloy's order has two planes of pure Ge and two of half Ge in turn, which a trend with depth will follow."], "members": [{"member": "a dangling bond on Ge, backed by two Ge and one Si, at H109, 0.5 Å into the Si₀.₂₅Ge₀.₇₅ from interface 2, relaxed Si₀.₂₅Ge₀.₇₅(001) under SiO₂", "note": "At mid-gap HSE06 has the charge −1 when bare, and 0 with the passivant.", "HSE06": -0.91, "HISS": -1.07, "r²SCAN": -0.83}, {"member": "a dangling bond on Ge, backed by two Si and one Ge, at H107, 1.4 Å into the Si₀.₂₅Ge₀.₇₅ from interface 1, relaxed Si₀.₂₅Ge₀.₇₅(001) under SiO₂", "HSE06": -1.06, "HISS": -1.08, "r²SCAN": -1.02}], "agreement": {"margin": 0.05, "all methods": {"on_each_member's_sign": {"agree": 2, "disagree": 0}, "on_each_pair's_order": {"agree": 0, "disagree": 0, "too_close_to_tell": 1}}, "HISS against HSE06": {"on_each_member's_sign": {"agree": 2, "disagree": 0}, "on_each_pair's_order": {"agree": 0, "disagree": 0, "too_close_to_tell": 1}, "mean_difference": -0.09, "mean_absolute_difference_as_percent_of_the_mean_size": 9.1, "mean_absolute_difference_in_changes_between_members_as_percent_of_their_mean_size": 93.3}, "r²SCAN against HSE06": {"on_each_member's_sign": {"agree": 2, "disagree": 0}, "on_each_pair's_order": {"agree": 1, "disagree": 0}, "mean_difference": 0.06, "mean_absolute_difference_as_percent_of_the_mean_size": 6.1, "mean_absolute_difference_in_changes_between_members_as_percent_of_their_mean_size": 26.7}}}]}